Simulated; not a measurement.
{"kind": "the pinning of a ferroelectric domain wall by a point defect", "material": "PbTiO₃", "phase": "the tetragonal perovskite (P4mm), whose non-polar parent is cubic", "condition": "a bulk crystal with a and b held at SrTiO₃'s measured lattice constant (doi:10.1007/s002690000103) and c relaxed, as in an epitaxial film", "wall": "180° wall on (110)", "defect": "Fe in place of Ti paired with a vacancy of O, with a charge of +1", "site": "at (0.5, 0.5, 0.5) and (0.5, 0.5, 0) of the non-polar parent's cell", "method": "Plane-wave PAW DFT at 0 K, with no applied field and no zero-point energy, in our DFT code, whose builds are named with the runs below. The main method is r²SCAN+rVV10, on whose forces the structures were relaxed. The periodic cell has 220 sites and two walls, and is 30 Å long. Its vectors are held at the clean cell's, midway through a step. The defect repeats every 9.9 Å along the wall, one to 91 Å², and every energy is for that area. A uniform background balances its charge, with no correction. Its images make a charged sheet, whose field can attract a wall that is more polarisable than a domain. One wall was put at 4 places, 2.8 Å apart. At each, the defect began on its own site, wherever the switching had carried that, and its diffusion wasn't searched. Deep in a domain the defect lies 9.7 Å or more from either wall. Each time DFT relaxed it, the learned potential PET-MAD then relaxed 11 shaken copies, and DFT tried the lowest other forms that it found, and those from the wall's other places, if any. A wall's stated distance leaves out any slide or lean of under a fifth of a step. At its lowest place, the host's moves and any empty site count from a clean cell whose wall lies only about there, which can shift them by 0.1 Å or more. A climbing elastic band joins each place to the next. It began on the clean wall's path, and on another too where PET-MAD found a lower one from other orders of the moving rows. The values in r²SCAN, PBEsol, LDA and HSE06 are single points on the main method's structures, which tend to agree better than separate relaxations would. In one test such points' barriers in the LDA and HSE06 changed by 15 mJ/m² with the cell's length, or about a fifth of a typical 180° wall's. Our DFT code's energies are on a shifted 2×2×1 k-mesh, at a cutoff of 540 eV (510 in HSE06). Its search for lower electronic states was on for each of those points, and the defect's were spin-polarised.", "numerical_checks": "For 55 cases in AlN, GaN and ZnO, a cell of 1.5 or 2 times the area, with longer columns, changed 54 bindings by 0.012 eV on average (7% of their mean size, and 0.15 eV at most, though some under 0.04 eV rose by half or more), and one by 0.22 eV, or 46% (GaN's N vacancy with a charge of +3, which took another form in the wider cell). But the barrier through the defect, less the clean wall's, fell in 46 of the 47 that have one, on average by about 100% of its mean size, and in nine enough to change its sign. For three defects in PbTiO₃, at 2.25 times the area, those two changes were 27% and 87%. For six at HfO₂'s Pbca wall, at twice the area, they were 7% and 104%, and for a charged vacancy the second changed sign. At another of HfO₂'s (010) walls three bindings fell by 8 to 38%, most for a charged vacancy that had held the wall partway through a step. So barriers, and such bindings, hold only for the cell that is named. Other walls of fluorites, and the niobates, hadn't been compared so. In 16 cases VASP's bindings on the same structures differed by 4% on average. Three times as many shaken copies changed none of 15 defects in AlN, HfO₂ and PbTiO₃ by over 1 meV, but shakes can miss a lower form altogether. Only fluorites can have had such starts, and the method says if they did. ", "series": ["The 180° wall on (110), in PbTiO₃, a bulk crystal with a and b held at SrTiO₃'s measured lattice constant (doi:10.1007/s002690000103) and c relaxed, as in an epitaxial film, with a defect at (0.5, 0.5, 0.5) and (0.5, 0.5, 0) of the non-polar parent's cell, in a supercell of 220 sites, changing the defect"], "lab_check": "No measured barrier or binding energy was found, nor any directly measured wall energy, so those are unchecked. The check on walls' widths was missed. In the main method PbTiO₃'s 90° wall has a width 2ξ of 3.5 Å, against 10 to 15 Å imaged at room temperature (65 to 77% less), and its energy of 70 mJ/m² is 40% above an estimate from those images (both as quoted in arXiv:cond-mat/0109257). Its 180° wall on SrTiO₃'s lattice goes from −90% to +90% in 1.4 cells, against 2 to 3 (arXiv:2209.01912). BaTiO₃'s 90° wall couldn't be compared, since its unstrained tetragonal phase is unstable at 0 K. PbTiO₃'s c/a is 1.086 in the main method and 1.167 in plain r²SCAN, against 1.064 at room temperature (2 and 10% more; doi:10.1107/S2052520616005114). Fe paired with an oxygen vacancy pins walls more than Nb does, as the hardening of PZT suggests (PMC5458888).", "doubts": ["Some of these results are doubtful; see the notes after them."], "frame": "The wall lies in the xy plane, with the domain A above it and B below, and a step moves it upwards, so that B grows. From the non-polar parent, A's cations are shifted against its anions towards +x, and B's towards −x, and at a 90° wall both towards +z as well. A row is a line of atoms along x.", "meanings": "The binding energy is how far the lowest of the wall's places lies below the defect deep in the domain that it prefers. It's about zero or negative for a defect that repels the wall. The highest climb is the largest rise from any place to a later one as the wall passes, where steps beyond those calculated are taken to have the clean barrier.", "binding_energy_eV": {"r²SCAN+rVV10": 0.182, "r²SCAN": 0.186, "PBEsol": 0.169, "LDA": 0.185, "HSE06": 0.201}, "energy_deep_in_B_less_that_deep_in_A_eV": {"r²SCAN+rVV10": -0.317, "r²SCAN": -0.322, "PBEsol": -0.274, "LDA": -0.287, "HSE06": -0.357}, "clean_wall's_barrier_eV": {"r²SCAN+rVV10": 0.339, "r²SCAN": 0.353, "PBEsol": 0.33, "LDA": 0.373, "HSE06": 0.432}, "highest_climb_to_pass_the_defect_upwards_and_downwards_eV": {"r²SCAN+rVV10": [0.522, 0.839], "r²SCAN": [0.539, 0.862], "PBEsol": [0.499, 0.773], "LDA": [0.558, 0.845], "HSE06": [0.634, 0.991]}, "agreement": "The methods agree on the sign of the defect's binding energy to the wall, and span 16% of the largest value. The methods agree on the sign of the highest climb to pass the defect, in the harder direction, less the clean wall's barrier, and span 21% of the largest value.", "as_the_wall_passes": {"states": ["defect deep in A", "wall 4.1 Å below the pair's middle", "top of band 1", "wall 1.4 Å above the pair's middle", "top of band 2", "wall 4.1 Å above the pair's middle", "defect deep in B"], "energies_eV": {"r²SCAN+rVV10": [0.0, -0.017, 0.162, -0.499, -0.048, -0.282, -0.317], "r²SCAN": [0.0, -0.017, 0.172, -0.508, -0.043, -0.287, -0.322], "PBEsol": [0.0, -0.014, 0.166, -0.443, -0.018, -0.241, -0.274], "LDA": [0.0, -0.008, 0.199, -0.472, -0.001, -0.252, -0.287], "HSE06": [0.0, -0.007, 0.233, -0.559, -0.011, -0.312, -0.357]}}, "in_r²SCAN+rVV10": {"clean_wall_energy_mJ_per_m2": 163, "single_domain": {"lattice_Å": {"a": 3.905, "c": 4.133}, "tensile_stress_GPa": {"a": 1.4, "c": 0.0}, "change_of_polarisation_as_the_wall_passes_by_Berry_phases_µC_per_cm2": 180.6}, "deep_in_A": {"Fe in place of Ti": {"distances_to_the_nearest_counter_ions_Å": [1.84, 2.0, 2.01, 2.01, 2.01, 4.21], "Bader_charge": 1.79, "moment_µB": 4.0}, "a vacancy of O": {"distances_of_the_nearest_counter_ions_from_the_empty_site_Å": [2.34, 2.46, 2.8, 2.81, 2.85, 2.85]}, "from_the_first_part_to_the_second_Å": [-2.46, 0.0, 0.0], "furthest_move_of_a_host_atom": "Ti, by 0.56 Å"}, "deep_in_B": {"Fe in place of Ti": {"distances_to_the_nearest_counter_ions_Å": [1.94, 1.96, 1.96, 1.97, 1.97, 4.35], "Bader_charge": 1.8, "moment_µB": 4.02}, "a vacancy of O": {"distances_of_the_nearest_counter_ions_from_the_empty_site_Å": [2.23, 2.45, 2.84, 2.84, 2.87, 2.87]}, "from_the_first_part_to_the_second_Å": [-2.23, 0.0, 0.0], "furthest_move_of_a_host_atom": "Ti, by 0.09 Å"}, "at_the_lowest_of_the_wall's_places": {"Fe in place of Ti": {"distances_to_the_nearest_counter_ions_Å": [1.91, 1.95, 1.95, 2.0, 2.0, 4.19], "Bader_charge": 1.8, "moment_µB": 4.01}, "a vacancy of O": {"distances_of_the_nearest_counter_ions_from_the_empty_site_Å": [2.25, 2.47, 2.82, 2.84, 2.84, 2.88]}, "from_the_first_part_to_the_second_Å": [-2.25, -0.03, -0.06], "furthest_move_of_a_host_atom": "O, by 0.15 Å"}}, "from_the_last_filled_level_to_the_first_empty_one_on_the_k-mesh_deep_in_A_deep_in_B_and_at_the_lowest_place_eV": {"r²SCAN+rVV10": [2.01, 1.73, 1.84], "HSE06": [3.04, 2.9, 2.93], "with_the_walls_and_no_defect": {"r²SCAN+rVV10": 2.2, "HSE06": 3.07}}, "structure_in_r²SCAN+rVV10": {"about": "The atoms within 3.9 Å of the first-named part of the defect at the lowest of the wall's places, in Å from it.", "atoms": ["Fe 0.000 0.000 0.000", "O 1.913 0.001 -0.036", "O -0.404 -1.374 1.329", "O -0.405 1.375 1.329", "O -0.146 -1.389 -1.426", "O -0.146 1.391 -1.426", "Pb 1.501 -2.801 -0.127", "Pb 1.502 2.801 -0.127", "Pb 1.453 0.000 -2.863", "Pb -1.979 0.000 2.762", "Pb 2.097 0.000 2.840", "Ti 3.770 0.000 0.000", "Pb -2.596 2.831 -0.074", "Pb -2.597 -2.831 -0.075", "Ti -0.121 2.748 2.683", "Ti -0.121 -2.749 2.683"]}, "notes_on_the_results": {"doubts": ["At 1 of its places the flat wall was no minimum, and all or part of it moved with no barrier."]}, "run_times": ["r²SCAN+rVV10 relaxation of the unit cell in our DFT code, with starts or steps proposed by the learned potential PET-MAD, and its Berry phases, 2 runs (5 atoms): 31 to 37 s each on 8 vCPUs (AMD EPYC).", "r²SCAN+rVV10 relaxations and elastic bands of a clean wall in our DFT code, with starts or steps proposed by the learned potential PET-MAD (55 atoms): 868 s on 8 vCPUs (AMD EPYC).", "r²SCAN+rVV10 single points in our DFT code, with a search for lower electronic states (55 atoms): 294 s on 8 vCPUs (AMD EPYC).", "r²SCAN+rVV10 relaxations and elastic bands of the clean wall in the defect's cell, in our DFT code, with starts or steps proposed by the learned potential PET-MAD (220 atoms): 3,321 s on 32 vCPUs (AMD EPYC).", "r²SCAN+rVV10 relaxations of the defect with the wall at one place, in our DFT code, with starts or steps proposed by the learned potential PET-MAD, 6 runs (219 atoms): 357 to 1,989 s each on 32 vCPUs (AMD EPYC, Intel Xeon).", "r²SCAN+rVV10 relaxations in our DFT code, where the defect's forms at the wall's places differed, from each other's: 9 s on 32 vCPUs (Intel Xeon).", "r²SCAN+rVV10 elastic bands of one step of the wall, in our DFT code, with starts or steps proposed by the learned potential PET-MAD, 2 runs (219 atoms): 2,915 to 10,696 s each on 32 vCPUs (AMD EPYC, Intel Xeon).", "r²SCAN+rVV10 single points in our DFT code, with a search for lower electronic states, 2 runs (219 to 220 atoms): 1,243 to 5,740 s each on 32 vCPUs (AMD EPYC 9755).", "r²SCAN single points in our DFT code, with a search for lower electronic states, 2 runs (219 to 220 atoms): 1,185 to 5,572 s each on 32 vCPUs (AMD EPYC 9755).", "PBEsol single points in our DFT code, with a search for lower electronic states, 2 runs (219 to 220 atoms): 289 to 2,320 s each on 32 vCPUs (AMD EPYC 9755).", "LDA single points in our DFT code, with a search for lower electronic states, 2 runs (219 to 220 atoms): 303 to 2,614 s each on 32 vCPUs (AMD EPYC 9755).", "HSE06 single points in our DFT code, with a search for lower electronic states (220 atoms): 5,668 s on 60 vCPUs (Intel Xeon).", "HSE06 single points in our DFT code, with a search for lower electronic states (219 atoms): 576 s on one H100."]}